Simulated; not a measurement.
{"formula": "Co2SnGe", "space_group": "P2_1/c", "property": "Bader charges", "method": {"name": "r²SCAN, with Bader's analysis of the density", "program": "our DFT code", "known_error": "In our tests on over 100 crystals, our DFT code's and VASP's mean charges of an element differed by 0.01 e in the median, and by about 0.3 e at most, in perchlorates, where our DFT code's match a calculation with all the electrons."}, "notes": ["Sites are numbered by element in the order of the structure's list, and are given only where an element's atoms differ by 0.05 e or more.", "A Bader charge is not an oxidation state: in a salt it's usually smaller, and in an alloy it also counts how the atoms share the space.", "Our own script averages the atoms' charges, and gives any maximum of the density on a bond between two like atoms of a non-metal or metalloid to those atoms.", "Electrons between the atoms, as in an electride, count as an atom's unless the density has a maximum there.", "The values leave out spin–orbit coupling.", "The remaining notes are on the crystal's structure and ground state.", "r²SCAN puts the magnetic metals Cr, Fe and Co too low in energy beside many of their compounds, so one that has been made can seem unstable, most of all where that element is among its competing phases. r²SCAN puts grey tin, the reference for Sn, about 0.1 eV per atom too far below white tin, the metal (against the real difference in Mehl et al., arXiv:2010.07168). So a metal's formation energy can be about 0.1 eV too high for each Sn atom, as our fit to measured intermetallics also finds, with a wide scatter. That changes its energy above the hull only where elemental Sn is a competing phase."], "structure": {"cell": {"a": 6.924, "b": 6.291, "c": 5.351, "beta": 90.16}, "sites": [["Co", "4e", 0.0904, 0.2119, 0.0047], ["Co", "4e", 0.3279, 0.7242, 0.4915], ["Sn", "4e", 0.3805, 0.0979, 0.278], ["Ge", "4e", 0.1183, 0.5525, 0.2041]], "relaxed_in": "r²SCAN", "starting_structure": "a calculated one from the Alexandria database"}, "values": {"mean_charges_e": {"Co": -0.24, "Sn": 0.41, "Ge": 0.06}, "charges_of_unlike_sites_e": {"Co1": -0.2, "Co2": -0.27}, "mean_basin_volumes_Å3": {"Co": 12.6, "Sn": 18.5, "Ge": 14.5}}, "ground_state": {"method": "r²SCAN", "program": "our DFT code", "energy_above_hull_meV_per_atom": 98, "magnetic_order": "none"}, "run_times": {"this_property": ["Our DFT code, r²SCAN single point with Bader charges (16 atoms, 420 k-points): 46 s on 16 vCPUs (AMD EPYC)."]}}